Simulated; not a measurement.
{"formula": "FrRbO2", "space_group": "C2/c", "property": "electric field gradients and quadrupole couplings", "method": {"name": "r²SCAN+rVV10", "program": "dft", "known_error": "In our tests on 74 crystals, 83 quadrupole couplings of various elements lay typically 10% from the measured ones, and within 25% four times in five, though small ones can be far off."}, "notes": ["The gradients are for atoms at rest. Vzz is the tensor's principal value of largest size. A coupling is the size of eQVzz/h, for the isotope's tabulated quadrupole moment Q (Stone, IAEA, INDC(NDS)-0833, 2021).", "We haven't compared a gradient at Fr with measurement, so the known error doesn't cover it.", "The values leave out spin–orbit coupling.", "The remaining notes are on the crystal's structure and ground state.", "Nearly all the compounds of Fr from which the hull is built are copies of like elements' compounds, so a missing competing phase is likelier than usual.", "The gap in r²SCAN+rVV10 is typically 20 to 30% too narrow, by our tests."], "caution": "Some of these results are doubtful; see the notes after them.", "structure": {"cell": {"a": 7.421, "b": 7.564, "c": 7.086, "beta": 97.88}, "sites": [["Fr", "4e", 0, 0.1034, 0.25], ["Rb", "4e", 0, 0.5875, 0.25], ["O", "8f", 0.2376, 0.1698, 0.9374]], "relaxed_in": "r²SCAN+rVV10", "starting_structure": "a guess, made by putting other elements into another crystal's structure, with its cell estimated from like compounds, by learned potentials and a fit to DFT's volumes"}, "values": {"sites": {"Fr": {"Vzz_1e21_V_per_m2": 31.0, "asymmetry": 0.86}, "Rb": {"Vzz_1e21_V_per_m2": 9.07, "asymmetry": 0.95, "Vzz_axis": "at 84° to its shortest bond (to O)", "isotope": "87Rb", "quadrupole_coupling_size_MHz": 29.3, "highest_NQR_line_MHz": 16.7}, "O": {"Vzz_1e21_V_per_m2": 29.2, "asymmetry": 0.04, "isotope": "17O", "quadrupole_coupling_size_MHz": 18.1, "highest_NQR_line_MHz": 5.42}}}, "ground_state": {"method": "r²SCAN+rVV10", "program": "dft", "energy_above_hull_meV_per_atom": 23, "magnetic_order": "none"}, "notes_on_the_results": {"notes": ["Where the asymmetry is near 1, Vzz's sign and axis say little."]}, "run_times": {"this_property": ["r²SCAN+rVV10 single point with electric field gradients (8 atoms, 196 k-points): 23 s on 4 vCPUs (Intel Xeon)."]}}